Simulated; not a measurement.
{"material": "Pb(001) on Sr-ended SrMoO₃(001) (cubic perovskite structure)", "family": "metal films on metallic oxides", "design": {"metal": "Pb(001)", "substrate": "SrMoO3(001):Sr"}, "interface": "Pb(001) on Sr-ended SrMoO₃(001) (cubic perovskite structure)", "metal_structure": "fcc", "model": "A clean film on a clean face, at 0 K. It is strained to a common cell with at least six of its atoms to a layer, and never to a smaller one or a multiple of that, even where the two lattices match, so it usually meets the face at many different sites. The work of adhesion is the work to part them, or twice the metal's surface energy if that is less. The contact angle follows from it by the Young–Dupré equation.", "method": "r²SCAN+rVV10 with PAW, in the DFT code. The learned potential PET-MAD searched for the face's reconstruction and the film's placing, and DFT relaxed the lowest that it found, with the ceramic's lower half held and the film's outer layers rigid. There is no dipole correction. Each material's crystal, the ceramic's surface energy and the metal's were calculated once beforehand, and aren't among this design's timed runs. The crystals are from the DFT code, and a surface energy whose method isn't given above is from the DFT code.", "check_against_measurements": {"summary": "No measurement of wetting was found for these crystals, so the values are unchecked. On insulating oxides and halides, the same method's changes were 0.73 J/m² off, against 0.84 for predicting none.", "properties": {}}, "known_limit": "There is no Hubbard U, and no spin unless the metal is a magnet, so the oxide's metal ions at the cut face may be poorly described.", "warnings": ["This face's ending names its highest atoms, or an ionic crystal's highest cation, which needn't make up its whole outer plane."], "work_of_adhesion_J_per_m2": 0.69, "work_to_part_J_per_m2": 0.69, "work_to_part_before_sides_relax_J_per_m2": 0.82, "work_to_part_by_PET_MAD_J_per_m2": 0.49, "given_back_as_sides_relax_J_per_m2": {"film": 0.01, "ceramic": 0.12}, "contact_angle_degrees": 61, "metal_surface_energy_J_per_m2": 0.47, "ceramic_surface_energy_mean_of_both_faces_J_per_m2": 1.56, "first_layer_above_highest_ceramic_atom_angstrom": 3.22, "first_layer_to_nearest_ceramic_atom": {"Pb–Sr": {"least_angstrom": 3.49, "mean_angstrom": 3.69, "film_atoms": 12, "film_atoms_near_the_least": 11, "near_means_within_angstrom": 0.35}, "Pb–O": {"least_angstrom": 3.05, "mean_angstrom": 3.6, "film_atoms": 12, "film_atoms_near_the_least": 4, "near_means_within_angstrom": 0.35}, "Pb–Mo": {"least_angstrom": 5.0, "mean_angstrom": 5.41, "film_atoms": 12, "film_atoms_near_the_least": 7, "near_means_within_angstrom": 0.35}}, "in_the_top_angstrom_of_a_cell_of_the_bare_face": "1 O and 1 Sr", "area_angstrom2": 141.2, "film_principal_strains": [0.0275, -0.0667], "angle_as_laid_between_film_shortest_in_plane_bond_and_face_shortest_repeat_degrees": 33.7, "k_mesh": [2, 2, 1], "crystals": ["SrMoO₃ is indexed in Pm-3m, with a = 3.961 Å, as DFT relaxed it. It started from the Materials Project's entry mp-18747, which PET-MAD relaxed first."], "structure_relaxed_by_PET_MAD": {"cell_angstrom": [[-11.883, 0.0, 0.0], [-3.961, -11.883, 0.0], [0.0, 0.0, 31.946]], "elements": ["Sr", "Sr", "Sr", "Sr", "Sr", "Sr", "Sr", "Sr", "Sr", "O", "O", "O", "O", "O", "O", "O", "O", "O", "Mo", "Mo", "Mo", "Mo", "Mo", "Mo", "Mo", "Mo", "Mo", "O", "O", "O", "O", "O", "O", "O", "O", "O", "O", "O", "O", "O", "O", "O", "O", "O", "O", "Sr", "Sr", "Sr", "Sr", "Sr", "Sr", "Sr", "Sr", "Sr", "O", "O", "O", "O", "O", "O", "O", "O", "O", "Mo", "Mo", "Mo", "Mo", "Mo", "Mo", "Mo", "Mo", "Mo", "O", "O", "O", "O", "O", "O", "O", "O", "O", "O", "O", "O", "O", "O", "O", "O", "O", "O", "Sr", "Sr", "Sr", "Sr", "Sr", "Sr", "Sr", "Sr", "Sr", "O", "O", "O", "O", "O", "O", "O", "O", "O", "Mo", "Mo", "Mo", "Mo", "Mo", "Mo", "Mo", "Mo", "Mo", "O", "O", "O", "O", "O", "O", "O", "O", "O", "O", "O", "O", "O", "O", "O", "O", "O", "O", "Pb", "Pb", "Pb", "Pb", "Pb", "Pb", "Pb", "Pb", "Pb", "Pb", "Pb", "Pb", "Pb", "Pb", "Pb", "Pb", "Pb", "Pb", "Pb", "Pb", "Pb", "Pb", "Pb", "Pb", "Pb", "Pb", "Pb", "Pb", "Pb", "Pb", "Pb", "Pb", "Pb", "Pb", "Pb", "Pb", "Pb", "Pb", "Pb", "Pb", "Pb", "Pb", "Pb", "Pb", "Pb", "Pb", "Pb", "Pb"], "positions_angstrom": [[-9.924, -9.867, 15.279], [-9.908, -5.936, 15.28], [-5.997, -9.902, 15.321], [-5.943, -5.906, 15.354], [-5.912, -1.958, 15.285], [-13.888, -9.93, 15.292], [-13.867, -5.991, 15.345], [-1.932, -1.988, 15.305], [-9.888, -2.013, 15.278], [-11.878, -7.931, 15.332], [-11.82, -3.961, 15.336], [-7.965, -7.916, 15.337], [-7.925, -3.949, 15.335], [-11.888, -11.875, 15.352], [-3.928, -7.919, 15.346], [-3.969, -3.959, 15.346], [-7.916, -11.851, 15.339], [-3.957, -11.927, 15.34], [-11.887, -7.921, 13.397], [-11.879, -3.967, 13.402], [-7.919, -7.912, 13.406], [-7.911, -3.957, 13.4], [-7.92, 0.003, 13.403], [-3.964, -7.921, 13.421], [-3.952, -3.961, 13.42], [-3.956, 0.006, 13.407], [-0.001, -0.002, 13.406], [-9.903, -7.913, 13.369], [-9.893, -3.96, 13.364], [-5.94, -7.915, 13.423], [-5.931, -3.953, 13.394], [-5.937, 0.008, 13.395], [-13.865, -7.923, 13.386], [-1.973, -3.962, 13.417], [-1.977, 0.004, 13.392], [-9.901, 0.0, 13.389], [-11.881, -9.902, 13.382], [-11.882, -5.944, 13.389], [-7.917, -9.894, 13.383], [-7.91, -5.935, 13.39], [-7.911, -1.977, 13.388], [-3.962, -9.904, 13.408], [-3.955, -5.942, 13.4], [-3.948, -1.978, 13.403], [-11.878, -1.986, 13.376], [-9.904, -9.904, 11.365], [-9.905, -5.944, 11.364], [-5.944, -9.903, 11.369], [-5.94, -5.943, 11.374], [-5.941, -1.984, 11.365], [-13.871, -9.904, 11.366], [-1.989, -5.946, 11.372], [-1.985, -1.984, 11.367], [-9.907, -1.983, 11.366], [-11.888, -7.919, 11.406], [-11.892, -3.964, 11.408], [-7.908, -7.914, 11.41], [-7.909, -3.957, 11.407], [-7.919, 0.002, 11.409], [-3.971, -7.921, 11.416], [-3.951, -3.958, 11.416], [-3.959, 0.0, 11.411], [0.0, 0.009, 11.41], [-11.883, -7.922, 9.437], [-11.883, -3.961, 9.437], [-7.922, -7.922, 9.437], [-7.922, -3.961, 9.437], [-7.922, 0.0, 9.437], [-3.961, -7.922, 9.437], [-3.961, -3.961, 9.437], [-3.961, 0.0, 9.437], [0.0, 0.0, 9.437], [-9.902, -7.922, 9.437], [-9.902, -3.961, 9.437], [-5.941, -7.922, 9.437], [-5.941, -3.961, 9.437], [-5.941, 0.0, 9.437], [-13.863, -7.922, 9.437], [-1.98, -3.961, 9.437], [-1.98, 0.0, 9.437], [-9.902, 0.0, 9.437], [-11.883, -9.902, 9.437], [-11.883, -5.941, 9.437], [-7.922, -9.902, 9.437], [-7.922, -5.941, 9.437], [-7.922, -1.98, 9.437], [-3.961, -9.902, 9.437], [-3.961, -5.941, 9.437], [-3.961, -1.98, 9.437], [-11.883, -1.98, 9.437], [-9.902, -9.902, 7.331], [-9.902, -5.942, 7.331], [-5.941, -9.902, 7.331], [-5.941, -5.942, 7.331], [-5.941, -1.981, 7.331], [-13.863, -9.902, 7.331], [-13.863, -5.942, 7.331], [-1.98, -1.981, 7.331], [-9.902, -1.981, 7.331], [-11.882, -7.922, 7.475], [-11.882, -3.961, 7.475], [-7.921, -7.922, 7.475], [-7.921, -3.961, 7.475], [-7.921, -0.0, 7.475], [-3.96, -7.922, 7.475], [-3.96, -3.961, 7.475], [-3.96, -0.0, 7.475], [-11.882, -0.0, 7.475], [-11.882, -7.922, 5.55], [-11.882, -3.961, 5.55], [-7.921, -7.922, 5.55], [-7.921, -3.961, 5.55], [-7.921, -0.0, 5.55], [-3.96, -7.922, 5.55], [-3.96, -3.961, 5.55], [-3.96, -0.0, 5.55], [-11.882, -0.0, 5.55], [-9.902, -7.922, 5.5], [-9.902, -3.962, 5.5], [-5.941, -7.922, 5.5], [-5.941, -3.962, 5.5], [-5.941, -0.001, 5.5], [-13.863, -7.922, 5.5], [-1.98, -3.962, 5.5], [-1.98, -0.001, 5.5], [-9.902, -0.001, 5.5], [-11.882, -9.903, 5.501], [-11.882, -5.942, 5.501], [-7.922, -9.903, 5.501], [-7.922, -5.942, 5.501], [-7.922, -1.981, 5.501], [-3.961, -9.903, 5.501], [-3.961, -5.942, 5.501], [-3.961, -1.981, 5.501], [-11.882, -1.981, 5.501], [-11.114, -6.902, 18.673], [-8.417, -5.013, 18.655], [-5.823, -2.992, 18.736], [-11.763, -11.868, 18.442], [-9.086, -9.932, 18.763], [-6.441, -7.931, 18.672], [-3.835, -5.932, 18.706], [-13.064, -3.985, 18.646], [-10.432, -1.977, 18.784], [-7.131, -12.884, 18.674], [-4.481, -10.899, 18.659], [-13.72, -8.912, 18.742], [-13.395, -6.427, 21.129], [-10.743, -4.472, 21.08], [-8.109, -2.476, 21.081], [-14.018, -11.413, 21.078], [-11.407, -9.406, 21.078], [-8.759, -7.429, 21.071], [-6.132, -5.437, 21.138], [-3.473, -3.469, 21.068], [-0.858, -1.458, 21.108], [-9.465, -12.352, 21.062], [-6.771, -10.436, 21.122], [-4.156, -8.417, 21.074], [-11.075, -6.922, 23.969], [-8.434, -4.941, 23.969], [-5.793, -2.961, 23.969], [-11.735, -11.873, 23.969], [-9.094, -9.892, 23.969], [-6.454, -7.912, 23.969], [-3.813, -5.932, 23.969], [-13.055, -3.951, 23.969], [-10.414, -1.97, 23.969], [-7.114, -12.863, 23.969], [-4.473, -10.883, 23.969], [-13.715, -8.902, 23.969], [-13.385, -6.427, 26.446], [-10.744, -4.446, 26.446], [-8.104, -2.466, 26.446], [-14.045, -11.378, 26.446], [-11.405, -9.397, 26.446], [-8.764, -7.417, 26.446], [-6.123, -5.436, 26.446], [-3.483, -3.456, 26.446], [-0.842, -1.475, 26.446], [-9.424, -12.368, 26.446], [-6.784, -10.388, 26.446], [-4.143, -8.407, 26.446]]}, "structure_relaxed_by_DFT": {"cell_angstrom": [[-11.883, 0.0, 0.0], [-3.961, -11.883, 0.0], [0.0, 0.0, 31.946]], "elements": ["Sr", "Sr", "Sr", "Sr", "Sr", "Sr", "Sr", "Sr", "Sr", "O", "O", "O", "O", "O", "O", "O", "O", "O", "Mo", "Mo", "Mo", "Mo", "Mo", "Mo", "Mo", "Mo", "Mo", "O", "O", "O", "O", "O", "O", "O", "O", "O", "O", "O", "O", "O", "O", "O", "O", "O", "O", "Sr", "Sr", "Sr", "Sr", "Sr", "Sr", "Sr", "Sr", "Sr", "O", "O", "O", "O", "O", "O", "O", "O", "O", "Mo", "Mo", "Mo", "Mo", "Mo", "Mo", "Mo", "Mo", "Mo", "O", "O", "O", "O", "O", "O", "O", "O", "O", "O", "O", "O", "O", "O", "O", "O", "O", "O", "Sr", "Sr", "Sr", "Sr", "Sr", "Sr", "Sr", "Sr", "Sr", "O", "O", "O", "O", "O", "O", "O", "O", "O", "Mo", "Mo", "Mo", "Mo", "Mo", "Mo", "Mo", "Mo", "Mo", "O", "O", "O", "O", "O", "O", "O", "O", "O", "O", "O", "O", "O", "O", "O", "O", "O", "O", "Pb", "Pb", "Pb", "Pb", "Pb", "Pb", "Pb", "Pb", "Pb", "Pb", "Pb", "Pb", "Pb", "Pb", "Pb", "Pb", "Pb", "Pb", "Pb", "Pb", "Pb", "Pb", "Pb", "Pb", "Pb", "Pb", "Pb", "Pb", "Pb", "Pb", "Pb", "Pb", "Pb", "Pb", "Pb", "Pb", "Pb", "Pb", "Pb", "Pb", "Pb", "Pb", "Pb", "Pb", "Pb", "Pb", "Pb", "Pb"], "positions_angstrom": [[-9.922, -9.876, 15.252], [-9.9, -5.938, 15.252], [-6.008, -9.901, 15.299], [-5.918, -5.888, 15.317], [-5.939, -1.951, 15.259], [-13.873, -9.928, 15.256], [-13.87, -5.996, 15.306], [-1.924, -1.996, 15.287], [-9.889, -1.994, 15.244], [-11.892, -7.943, 15.316], [-11.834, -3.913, 15.319], [-7.981, -7.971, 15.32], [-7.912, -3.929, 15.32], [-11.887, -11.887, 15.328], [-3.918, -7.886, 15.328], [-3.986, -3.993, 15.327], [-7.93, -11.825, 15.321], [-3.956, -11.943, 15.322], [-11.888, -7.922, 13.38], [-11.882, -3.965, 13.386], [-7.921, -7.917, 13.391], [-7.915, -3.96, 13.383], [-7.922, 0.001, 13.375], [-3.968, -7.923, 13.401], [-3.955, -3.96, 13.399], [-3.959, 0.001, 13.388], [-0.005, 0.0, 13.388], [-9.907, -7.912, 13.339], [-9.896, -3.969, 13.342], [-5.944, -7.92, 13.398], [-5.936, -3.954, 13.352], [-5.941, -0.002, 13.354], [-13.867, -7.929, 13.345], [-1.977, -3.963, 13.386], [-1.982, -0.0, 13.364], [-9.905, 0.004, 13.352], [-11.882, -9.903, 13.345], [-11.89, -5.941, 13.376], [-7.924, -9.899, 13.325], [-7.912, -5.94, 13.382], [-7.922, -1.978, 13.34], [-3.971, -9.903, 13.391], [-3.961, -5.941, 13.344], [-3.954, -1.979, 13.389], [-11.882, -1.983, 13.322], [-9.899, -9.9, 11.366], [-9.901, -5.941, 11.361], [-5.943, -9.9, 11.369], [-5.936, -5.941, 11.372], [-5.938, -1.983, 11.364], [-13.868, -9.9, 11.363], [-1.986, -5.942, 11.371], [-1.98, -1.981, 11.367], [-9.905, -1.982, 11.365], [-11.887, -7.916, 11.383], [-11.891, -3.975, 11.386], [-7.91, -7.907, 11.388], [-7.917, -3.969, 11.384], [-7.922, 0.002, 11.382], [-3.976, -7.933, 11.392], [-3.95, -3.95, 11.39], [-3.958, -0.014, 11.386], [-0.004, 0.015, 11.386], [-11.883, -7.922, 9.437], [-11.883, -3.961, 9.437], [-7.922, -7.922, 9.437], [-7.922, -3.961, 9.437], [-7.922, 0.0, 9.437], [-3.961, -7.922, 9.437], [-3.961, -3.961, 9.437], [-3.961, 0.0, 9.437], [0.0, 0.0, 9.437], [-9.902, -7.922, 9.437], [-9.902, -3.961, 9.437], [-5.941, -7.922, 9.437], [-5.941, -3.961, 9.437], [-5.941, 0.0, 9.437], [-13.863, -7.922, 9.437], [-1.98, -3.961, 9.437], [-1.98, 0.0, 9.437], [-9.902, 0.0, 9.437], [-11.883, -9.902, 9.437], [-11.883, -5.941, 9.437], [-7.922, -9.902, 9.437], [-7.922, -5.941, 9.437], [-7.922, -1.98, 9.437], [-3.961, -9.902, 9.437], [-3.961, -5.941, 9.437], [-3.961, -1.98, 9.437], [-11.883, -1.98, 9.437], [-9.902, -9.902, 7.331], [-9.902, -5.942, 7.331], [-5.941, -9.902, 7.331], [-5.941, -5.942, 7.331], [-5.941, -1.981, 7.331], [-13.863, -9.902, 7.331], [-13.863, -5.942, 7.331], [-1.98, -1.981, 7.331], [-9.902, -1.981, 7.331], [-11.882, -7.922, 7.475], [-11.882, -3.961, 7.475], [-7.921, -7.922, 7.475], [-7.921, -3.961, 7.475], [-7.921, -0.0, 7.475], [-3.96, -7.922, 7.475], [-3.96, -3.961, 7.475], [-3.96, -0.0, 7.475], [-11.882, -0.0, 7.475], [-11.882, -7.922, 5.55], [-11.882, -3.961, 5.55], [-7.921, -7.922, 5.55], [-7.921, -3.961, 5.55], [-7.921, -0.0, 5.55], [-3.96, -7.922, 5.55], [-3.96, -3.961, 5.55], [-3.96, -0.0, 5.55], [-11.882, -0.0, 5.55], [-9.902, -7.922, 5.5], [-9.902, -3.962, 5.5], [-5.941, -7.922, 5.5], [-5.941, -3.962, 5.5], [-5.941, -0.001, 5.5], [-13.863, -7.922, 5.5], [-1.98, -3.962, 5.5], [-1.98, -0.001, 5.5], [-9.902, -0.001, 5.5], [-11.882, -9.903, 5.501], [-11.882, -5.942, 5.501], [-7.922, -9.903, 5.501], [-7.922, -5.942, 5.501], [-7.922, -1.981, 5.501], [-3.961, -9.903, 5.501], [-3.961, -5.942, 5.501], [-3.961, -1.981, 5.501], [-11.882, -1.981, 5.501], [-11.158, -6.87, 18.525], [-8.375, -5.005, 18.501], [-5.823, -2.957, 18.636], [-11.761, -11.861, 18.374], [-9.04, -9.989, 18.651], [-6.516, -7.862, 18.495], [-3.838, -5.912, 18.555], [-12.984, -4.042, 18.465], [-10.469, -1.906, 18.683], [-7.155, -12.817, 18.542], [-4.447, -10.937, 18.51], [-13.66, -8.967, 18.632], [-13.398, -6.412, 20.944], [-10.754, -4.474, 20.876], [-8.122, -2.464, 20.942], [-14.037, -11.367, 20.941], [-11.374, -9.45, 20.947], [-8.772, -7.408, 20.866], [-6.133, -5.46, 20.955], [-3.451, -3.503, 20.871], [-0.903, -1.432, 20.954], [-9.444, -12.392, 20.935], [-6.738, -10.423, 20.958], [-4.173, -8.379, 20.854], [-11.079, -6.93, 23.682], [-8.438, -4.95, 23.682], [-5.798, -2.97, 23.682], [-11.739, -11.882, 23.682], [-9.099, -9.901, 23.682], [-6.458, -7.921, 23.682], [-3.817, -5.94, 23.682], [-13.06, -3.96, 23.682], [-10.419, -1.979, 23.682], [-7.118, -12.872, 23.682], [-4.478, -10.891, 23.682], [-13.72, -8.911, 23.682], [-13.39, -6.435, 26.159], [-10.749, -4.455, 26.159], [-8.108, -2.474, 26.159], [-14.05, -11.386, 26.159], [-11.409, -9.406, 26.159], [-8.768, -7.426, 26.159], [-6.128, -5.445, 26.159], [-3.487, -3.465, 26.159], [-0.847, -1.484, 26.159], [-9.429, -12.377, 26.159], [-6.788, -10.396, 26.159], [-4.147, -8.416, 26.159]]}, "run_times": ["search of a film's placings with PET-MAD (183 atoms): 179 s on 16 vCPUs (AMD EPYC).", "r²SCAN+rVV10 relaxation of a slab, 5 runs (48 to 183 atoms): 30 to 583 s each on 16 vCPUs (AMD EPYC, Intel Xeon).", "r²SCAN+rVV10 relaxation of a joined cell (183 atoms): 242 s on 32 vCPUs (AMD EPYC).", "r²SCAN+rVV10 relaxation of a bare slab, 2 runs (135 atoms): 114 to 846 s each on 16 vCPUs (AMD EPYC, Intel Xeon).", "r²SCAN+rVV10 relaxation of a bare film in the DFT code, 2 runs (48 atoms): 46 to 62 s each on 16 vCPUs (AMD EPYC)."]}